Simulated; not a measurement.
{"formula": "Ti6O11", "space_group": "P-1", "property": "band gap", "method": {"name": "HSE06, without phonons or spin–orbit coupling", "program": "dft", "known_error": "In our tests on seven magnetic oxides of Ti or V, HSE06's gap was 0.9 to 2.2 eV wider than the measured one."}, "notes": ["Whether the gap is direct is judged in the zone of the magnetic cell, which is twice as large as the crystal's primitive cell and folds its bands.", "HSE06 can hold up moments and open a false gap in a compound that is really a metal, as many with one d electron or a mixed valence are.", "The remaining notes are on the crystal's structure and ground state.", "r²SCAN+U can choose the wrong magnetic order, or give one to a crystal that really has none.", "A U can give moments to a compound with one d electron that really has none, as it does the metal SrVO₃, and VO₂, whose ions really pair."], "caution": "The crystal's structure or ground state is in some doubt; see the notes after the results.", "structure": {"cell": {"a": 5.602, "b": 7.152, "c": 9.72, "alpha": 89.72, "beta": 79.41, "gamma": 71.28}, "sites": [["Ti", "2i", 0.1783, 0.3033, 0.0684], ["Ti", "2i", 0.1863, 0.801, 0.0638], ["Ti", "2i", 0.2269, 0.3659, 0.4175], ["Ti", "2i", 0.2213, 0.8651, 0.4183], ["Ti", "2i", 0.3095, 0.4317, 0.7593], ["Ti", "2i", 0.3164, 0.9355, 0.7552], ["O", "2i", 0.0038, 0.6035, 0.1074], ["O", "2i", 0.0519, 0.9269, 0.2433], ["O", "2i", 0.1023, 0.1465, 0.473], ["O", "2i", 0.1218, 0.484, 0.6128], ["O", "2i", 0.1908, 0.6999, 0.856], ["O", "2i", 0.2156, 0.0331, 0.9645], ["O", "2i", 0.3486, 0.2357, 0.2197], ["O", "2i", 0.369, 0.5774, 0.3467], ["O", "2i", 0.4014, 0.8032, 0.5775], ["O", "2i", 0.4337, 0.1445, 0.7043], ["O", "2i", 0.4814, 0.328, 0.9302]], "relaxed_in": "r²SCAN+U (U = 1.4 eV on Ti)", "starting_structure": "a measured one from the Crystallography Open Database"}, "values": {"band_gap_eV": 1.09, "gap_type": "indirect", "least_direct_gap_eV": 1.18, "sizes_of_the_largest_moments_within_atomic_spheres_μB": {"Ti": 0.57}}, "ground_state": {"method": "r²SCAN+U", "program": "dft", "energy_above_hull_meV_per_atom": 2, "band_gap_eV": 0.5, "magnetic_order": "antiferromagnetic", "kind_of_order_is_decided_in_this_method": false}, "notes_on_the_results": {"notes": ["The remaining notes are on the crystal's structure and ground state.", "The magnetic order is undecided, since the lowest states are too close to rank with confidence."]}, "run_times": {"this_property": ["HSE06 single point with band energies (68 atoms, 9 k-points, bands at 5 k-points, spin-polarised): 22 min on 32 vCPUs (Intel Xeon)."]}}